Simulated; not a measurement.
{"formula": "YIrH6", "space_group": "R-3m", "property": "Bader charges", "method": {"name": "r²SCAN, with Bader's analysis of the density", "program": "our DFT code", "known_error": "In our tests on over 100 crystals, our DFT code's and VASP's mean charges of an element differed by 0.01 e in the median, and by about 0.3 e at most, in perchlorates, where our DFT code's match a calculation with all the electrons."}, "notes": ["A Bader charge is not an oxidation state: in a salt it's usually smaller, and in an alloy it also counts how the atoms share the space.", "Our own script averages the atoms' charges, and gives any maximum of the density on a bond between two like atoms of a non-metal or metalloid to those atoms.", "The values leave out spin–orbit coupling.", "The remaining notes are on the crystal's structure and ground state.", "The gap in r²SCAN is typically 20 to 30% too narrow, by our tests.", "With spin–orbit coupling a gap in r²SCAN is usually too narrow, so it needn't be nearer the real one than the gap without."], "structure": {"cell": {"a": 4.45, "c": 11.692}, "sites": [["Y", "3a", 0, 0, 0], ["Ir", "3b", 0, 0, 0.5], ["H", "18h", 0.1563, 0.8437, 0.2452]], "relaxed_in": "r²SCAN", "starting_structure": "a calculated one, made by putting other elements into a structure from the Materials Project or the Crystallography Open Database and relaxing it with the learned potential PET-OMat"}, "values": {"mean_charges_e": {"Y": 2.13, "Ir": -0.07, "H": -0.34}, "mean_basin_volumes_Å3": {"Y": 14.2, "Ir": 19.0, "H": 5.6}}, "ground_state": {"method": "r²SCAN", "program": "our DFT code", "energy_above_hull_meV_per_atom": 0, "magnetic_order": "none"}, "run_times": {"this_property": ["Our DFT code, r²SCAN single point with Bader charges (8 atoms, 9×9×9 k-mesh): 6 s on 4 vCPUs (Intel Xeon)."]}}